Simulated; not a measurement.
{"material": "Ir(001) on Y₂Si₂O₇(110) (thortveitite structure)", "family": "metal films on oxides and halides", "design": {"metal": "Ir(001)", "substrate": "Y2Si2O7(110)"}, "interface": "Ir(001) on Y₂Si₂O₇(110) (thortveitite structure)", "metal_structure": "fcc", "model": "A clean film on a clean face, at 0 K. It is strained to a common cell with at least six of its atoms to a layer, and never to a smaller one or a multiple of that, even where the two lattices match, so it usually meets the face at many different sites. The work of adhesion is the work to part them, or twice the metal's surface energy if that is less. The contact angle follows from it by the Young–Dupré equation.", "method": "r²SCAN+rVV10 with PAW at 450 eV, in the DFT code. The learned potential PET-MAD searched for the face's reconstruction and the film's placing, and DFT relaxed the lowest that it found, with the ceramic's lower half held and the film's outer layers rigid. There is no dipole correction. Each material's crystal and surface energy, and an insulator's band edges, were calculated once beforehand, and aren't among this design's timed runs.", "check_against_measurements": {"summary": "The work of adhesion was compared with published wetting, mostly read at second hand (Harding 1970, Ogino 1973, Li 1992, Gladkikh 2015, and others). Nearly all is of liquid drops, whose works were divided by 0.78, the median ratio of the liquids' measured tensions to the calculated surface energies. On 46 pairs, changes were 0.73 J/m² off, against 0.84 for predicting none, but changes of substrate alone were no better than predicting none, and Fe, Co and Ni on silica came out about 1 J/m² too low. So the least change is supported only for a change of metal. A single contact angle, fitted to all pairs, does better, at 0.60. Pairs that reacted in the laboratory were left out, though some are allowed here, such as Ti on MgO. The angle was not scored, and the height and the barrier are unchecked. Three pairs that were found later, on Y₂O₃ and BaTiO₃, were missed by 0.4 to 0.6 J/m², and leave those figures nearly as they are. Only 16 of the listed crystals were compared, so the rest are unchecked, as are films of Sb, Bi and compounds.", "properties": {"work of adhesion": {"bar": "missed, with an error in a change of 0.73 J/m² where at most 0.45 was allowed, and 73% of signs right where 80% were needed", "least_change_taken_as_resolved": "0.8 J/m²"}}, "failed": {"a work of adhesion's change between two substrates": "an error in a change of 0.68 J/m², against a bar of 0.45 and 0.60 for predicting no change"}}, "known_limit": "The work to part is the strained film's, while the metal's surface energy is the unstrained one. The contact angle, the cap on the work of adhesion and any interface energy therefore mix the two, and may be biased where the strain changes the film's area by over 5%, as it does in this cell. The size of that bias wasn't calculated.", "work_of_adhesion_J_per_m2": 1.56, "work_to_part_J_per_m2": 1.56, "work_to_part_before_sides_relax_J_per_m2": 1.91, "work_to_part_by_PET_MAD_J_per_m2": 1.01, "given_back_as_sides_relax_J_per_m2": {"film": 0.1, "ceramic": 0.25}, "contact_angle_degrees": 124, "metal_surface_energy_J_per_m2": 3.55, "ceramic_surface_energy_mean_of_both_faces_J_per_m2": 1.31, "first_layer_above_highest_ceramic_atom_angstrom": 2.06, "first_layer_to_nearest_ceramic_atom": {"Ir–O": {"least_angstrom": 2.09, "mean_angstrom": 2.58, "film_atoms": 10, "film_atoms_near_the_least": 6, "near_means_within_angstrom": 0.35}, "Ir–Y": {"least_angstrom": 2.85, "mean_angstrom": 3.12, "film_atoms": 10, "film_atoms_near_the_least": 6, "near_means_within_angstrom": 0.35}, "Ir–Si": {"least_angstrom": 3.3, "mean_angstrom": 3.58, "film_atoms": 10, "film_atoms_near_the_least": 7, "near_means_within_angstrom": 0.35}}, "in_the_top_angstrom_of_a_cell_of_the_bare_face": "2 O, 1 Y and 1 Si", "area_angstrom2": 79.3, "film_principal_strains": [0.062, 0.0159], "angle_as_laid_between_film_shortest_in_plane_bond_and_face_shortest_repeat_degrees": 0.0, "k_mesh": [3, 3, 1], "electron_barrier_with_HSE06_edges_eV": 2.93, "ceramic_HSE06_gap_on_its_mesh_eV": 6.62, "barrier_range_over_the_middle_atoms_eV": 0.48, "barrier_definition": "The bulk's HSE06 conduction edge, lined up on the electrostatic potential at the slab's middle atoms, less the slab's r²SCAN+rVV10 Fermi level. The range is the span of those atoms' line-ups. That span is between single sites of a thin, relaxed slab, and isn't the mean's error. In 173 test designs the innermost atoms alone moved the mean by at most about 0.25 eV.", "bulk_HSE06_and_r2SCAN_edges_seconds_on_16_CPUs": 20, "crystals": ["Y₂Si₂O₇ is indexed in C2/m, with a = 6.875 Å, b = 8.963 Å, c = 4.717 Å, β = 101.7°, as DFT relaxed it. It started from the Crystallography Open Database's entry 2013549, which PET-MAD relaxed first."], "structure_relaxed_by_PET_MAD": {"cell_angstrom": [[-5.416, 5.605, 0.0], [-8.735, -5.605, 0.0], [0.0, 0.0, 28.284]], "elements": ["O", "O", "O", "O", "O", "O", "Y", "Y", "Y", "Si", "Si", "Si", "O", "O", "O", "O", "O", "O", "O", "O", "O", "Si", "Si", "Si", "Y", "Y", "Y", "O", "O", "O", "O", "O", "O", "O", "O", "O", "O", "O", "O", "Y", "Y", "Y", "Si", "Si", "Si", "O", "O", "O", "O", "O", "O", "O", "O", "O", "Si", "Si", "Si", "Y", "Y", "Y", "O", "O", "O", "O", "O", "O", "Ir", "Ir", "Ir", "Ir", "Ir", "Ir", "Ir", "Ir", "Ir", "Ir", "Ir", "Ir", "Ir", "Ir", "Ir", "Ir", "Ir", "Ir", "Ir", "Ir", "Ir", "Ir", "Ir", "Ir", "Ir", "Ir", "Ir", "Ir", "Ir", "Ir", "Ir", "Ir", "Ir", "Ir", "Ir", "Ir", "Ir", "Ir", "Ir", "Ir"], "positions_angstrom": [[-7.64, 3.027, 5.726], [-11.657, -2.577, 5.726], [-6.94, -2.577, 5.726], [-4.449, 0.73, 5.5], [-8.467, -4.874, 5.5], [-9.166, 0.73, 5.5], [-1.251, -0.68, 6.073], [-10.685, -0.68, 6.073], [-5.968, -0.68, 6.073], [-8.317, 1.747, 6.428], [-3.6, 1.747, 6.428], [-7.618, -3.858, 6.428], [-7.196, 0.748, 7.148], [-2.479, 0.748, 7.148], [-11.913, 0.748, 7.148], [-9.236, 2.3, 7.691], [-4.519, 2.3, 7.691], [-8.536, -3.304, 7.691], [-6.013, 4.511, 8.093], [-10.031, -1.093, 8.093], [-5.314, -1.093, 8.093], [-5.144, 3.315, 8.805], [-9.162, -2.289, 8.805], [-4.444, -2.289, 8.805], [-6.802, 0.303, 9.303], [-2.085, 0.303, 9.303], [-11.519, 0.303, 9.303], [-3.272, -1.587, 9.692], [-3.972, 4.018, 9.692], [-7.989, -1.587, 9.692], [-6.093, 2.366, 9.723], [-10.11, -3.239, 9.723], [-5.394, -3.239, 9.723], [-8.28, 1.018, 10.888], [-3.504, 1.022, 10.886], [-7.507, -4.57, 10.854], [-6.372, 5.038, 11.073], [-10.381, -0.63, 11.066], [-5.647, -0.57, 11.128], [-7.559, 3.102, 11.323], [-11.567, -2.504, 11.376], [-6.844, -2.486, 11.412], [-9.162, 0.07, 11.885], [-4.391, 0.11, 11.906], [-13.863, 0.143, 11.832], [-3.474, -0.996, 12.685], [-13.015, -1.012, 12.616], [-8.24, -1.052, 12.636], [-4.948, 1.254, 12.967], [-9.02, -4.26, 12.819], [-9.847, 1.032, 13.02], [-7.28, 2.382, 13.373], [-11.203, -3.043, 13.578], [-6.293, -2.842, 13.595], [-6.012, 1.696, 14.106], [-9.912, -3.876, 14.138], [-10.645, 1.716, 14.264], [-2.556, -1.51, 14.69], [-12.377, -1.485, 14.694], [-7.534, -1.411, 14.77], [-9.592, 2.599, 15.138], [-5.558, 2.984, 15.022], [-9.156, -2.805, 15.08], [-6.318, 0.398, 15.008], [-1.343, 0.336, 14.952], [-11.408, 0.494, 15.05], [-11.854, 2.966, 17.296], [-9.097, 0.151, 17.258], [-9.251, -2.617, 17.169], [-11.941, 0.188, 17.124], [-12.059, -2.674, 17.311], [-12.228, -5.429, 17.264], [-14.839, 0.147, 17.087], [-14.888, -2.638, 17.127], [-6.295, 0.148, 17.142], [-9.047, 2.941, 17.155], [-4.962, -1.226, 18.99], [-7.608, 1.611, 18.961], [-7.774, -1.218, 19.012], [-10.488, 1.543, 19.054], [-10.578, -1.221, 18.989], [-10.69, -4.071, 19.024], [-13.354, 1.524, 18.964], [-13.443, -1.144, 18.937], [-13.587, -4.031, 19.036], [-16.285, -1.306, 18.948], [-11.839, 2.966, 20.867], [-9.131, 0.164, 20.867], [-9.253, -2.639, 20.867], [-11.961, 0.164, 20.867], [-12.083, -2.639, 20.867], [-12.205, -5.441, 20.867], [-14.791, 0.164, 20.867], [-14.913, -2.639, 20.867], [-6.3, 0.164, 20.867], [-9.009, 2.966, 20.867], [-4.946, -1.238, 22.784], [-7.655, 1.565, 22.784], [-7.777, -1.238, 22.784], [-10.485, 1.565, 22.784], [-10.607, -1.238, 22.784], [-10.729, -4.04, 22.784], [-13.315, 1.565, 22.784], [-13.437, -1.238, 22.784], [-13.559, -4.04, 22.784], [-16.267, -1.238, 22.784]]}, "structure_relaxed_by_DFT": {"cell_angstrom": [[-5.416, 5.605, 0.0], [-8.735, -5.605, 0.0], [0.0, 0.0, 28.284]], "elements": ["O", "O", "O", "O", "O", "O", "Y", "Y", "Y", "Si", "Si", "Si", "O", "O", "O", "O", "O", "O", "O", "O", "O", "Si", "Si", "Si", "Y", "Y", "Y", "O", "O", "O", "O", "O", "O", "O", "O", "O", "O", "O", "O", "Y", "Y", "Y", "Si", "Si", "Si", "O", "O", "O", "O", "O", "O", "O", "O", "O", "Si", "Si", "Si", "Y", "Y", "Y", "O", "O", "O", "O", "O", "O", "Ir", "Ir", "Ir", "Ir", "Ir", "Ir", "Ir", "Ir", "Ir", "Ir", "Ir", "Ir", "Ir", "Ir", "Ir", "Ir", "Ir", "Ir", "Ir", "Ir", "Ir", "Ir", "Ir", "Ir", "Ir", "Ir", "Ir", "Ir", "Ir", "Ir", "Ir", "Ir", "Ir", "Ir", "Ir", "Ir", "Ir", "Ir", "Ir", "Ir"], "positions_angstrom": [[-7.64, 3.027, 5.726], [-11.657, -2.577, 5.726], [-6.94, -2.577, 5.726], [-4.449, 0.73, 5.5], [-8.467, -4.874, 5.5], [-9.166, 0.73, 5.5], [-1.251, -0.68, 6.073], [-10.685, -0.68, 6.073], [-5.968, -0.68, 6.073], [-8.317, 1.747, 6.428], [-3.6, 1.747, 6.428], [-7.618, -3.858, 6.428], [-7.196, 0.748, 7.148], [-2.479, 0.748, 7.148], [-11.913, 0.748, 7.148], [-9.236, 2.3, 7.691], [-4.519, 2.3, 7.691], [-8.536, -3.304, 7.691], [-6.013, 4.511, 8.093], [-10.031, -1.093, 8.093], [-5.314, -1.093, 8.093], [-5.144, 3.315, 8.805], [-9.162, -2.289, 8.805], [-4.444, -2.289, 8.805], [-6.802, 0.303, 9.303], [-2.085, 0.303, 9.303], [-11.519, 0.303, 9.303], [-3.272, -1.587, 9.692], [-3.972, 4.018, 9.692], [-7.989, -1.587, 9.692], [-6.093, 2.366, 9.723], [-10.11, -3.239, 9.723], [-5.394, -3.239, 9.723], [-8.291, 1.016, 10.85], [-3.512, 1.021, 10.856], [-7.509, -4.575, 10.832], [-6.376, 5.035, 11.067], [-10.383, -0.643, 11.04], [-5.658, -0.567, 11.126], [-7.566, 3.099, 11.308], [-11.569, -2.509, 11.376], [-6.855, -2.491, 11.414], [-9.171, 0.073, 11.856], [-4.401, 0.128, 11.891], [-13.863, 0.143, 11.817], [-3.486, -0.975, 12.674], [-13.018, -1.012, 12.603], [-8.251, -1.042, 12.615], [-4.964, 1.315, 12.914], [-9.016, -4.232, 12.776], [-9.882, 1.056, 12.952], [-7.349, 2.337, 13.331], [-11.222, -3.081, 13.56], [-6.312, -2.85, 13.588], [-6.055, 1.701, 14.052], [-9.91, -3.888, 14.104], [-10.659, 1.698, 14.229], [-2.548, -1.519, 14.664], [-12.406, -1.529, 14.693], [-7.544, -1.408, 14.752], [-9.575, 2.554, 15.095], [-5.663, 3.028, 14.958], [-9.164, -2.804, 15.036], [-6.313, 0.398, 14.954], [-1.296, 0.309, 14.903], [-11.417, 0.459, 14.994], [-11.852, 2.986, 17.26], [-9.098, 0.157, 17.22], [-9.265, -2.605, 17.112], [-11.935, 0.212, 17.08], [-12.075, -2.661, 17.285], [-12.222, -5.41, 17.216], [-14.838, 0.163, 17.053], [-14.863, -2.625, 17.092], [-6.29, 0.164, 17.086], [-9.061, 2.963, 17.106], [-4.942, -1.206, 18.918], [-7.633, 1.602, 18.897], [-7.783, -1.219, 18.945], [-10.485, 1.546, 18.982], [-10.59, -1.215, 18.911], [-10.673, -4.066, 18.95], [-13.345, 1.539, 18.9], [-13.456, -1.153, 18.888], [-13.617, -4.052, 18.964], [-16.265, -1.275, 18.89], [-11.84, 2.974, 20.792], [-9.132, 0.171, 20.792], [-9.254, -2.631, 20.792], [-11.962, 0.171, 20.792], [-12.084, -2.631, 20.792], [-12.206, -5.433, 20.792], [-14.792, 0.171, 20.792], [-14.914, -2.631, 20.792], [-6.302, 0.171, 20.792], [-9.01, 2.974, 20.792], [-4.948, -1.23, 22.709], [-7.656, 1.572, 22.709], [-7.778, -1.23, 22.709], [-10.486, 1.572, 22.709], [-10.608, -1.23, 22.709], [-10.73, -4.032, 22.709], [-13.316, 1.572, 22.709], [-13.438, -1.23, 22.709], [-13.56, -4.032, 22.709], [-16.268, -1.23, 22.709]]}, "run_times": ["search of a film's placings with PET-MAD (106 atoms): 101 s on 16 vCPUs (AMD EPYC).", "r²SCAN+rVV10 relaxation of a slab, 5 runs (40 to 106 atoms): 26 to 250 s each on 16 vCPUs (AMD EPYC).", "r²SCAN+rVV10 levels of a slab (106 atoms): 56 s on 16 vCPUs (AMD EPYC)."]}